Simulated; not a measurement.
{"formula": "VMo2Mn5B2", "space_group": "P4/mbm", "property": "relaxed structure and formation energy", "method": {"name": "r²SCAN", "program": "dft", "known_error": "On magnetic metals in our tests, it missed measured formation enthalpies by 0.08 eV per atom and volumes by 2% on average. Its competing phases and elements may have used any of our builds. Put on one zero, their energies agreed within 0.13 meV per atom in nine of ten, but about one magnetic run in fifty ended in another state."}, "notes": ["A learned potential took the relaxation's first steps, and DFT finished it. No distortion of lower symmetry was looked for, except any that an order of spins or orbitals brings, so the crystal may be unstable against one.", "The hull is built from a list of measured and predicted phases of these elements, in the same method. Most of those were relaxed by a learned potential and then loosely by DFT, which in a few left the potential's cell as it was.", "In our tests the cohesive energies of 22 transition metals missed by 0.4 eV per atom on average, and a compound carries its elements' errors in proportion.", "The states at the Fermi level are averaged over about 0.1 eV.", "A label such as Mn1 counts that element's sites, in the structure's order.", "Our list of phases has no other structure of this formula, so none was compared.", "r²SCAN can give a metal moments that are too large, or that the real one lacks, and can choose the wrong order."], "values": {"formation_energy_eV_per_atom": -0.151, "energy_above_hull_meV_per_atom": 158, "cohesive_energy_eV_per_atom": 4.6, "band_gap_eV": 0.0, "states_at_fermi_level_per_eV_per_atom": 0.7, "unenhanced_sommerfeld_coefficient_mJ_per_K2_per_mol_of_atoms": 1.65, "density_g_per_cm3": 7.92, "volume_Å3_per_atom": 11.3, "magnetic_order": "ferrimagnetic", "kind_of_order_is_decided_in_this_method": true, "net_moment_μB_per_formula_unit": 5.85, "dimensions_of_bonding": 3, "is_polar": false, "nearest_neighbours_Å": {"Mn–B": 2.13, "V–Mn": 2.47, "Mo–B": 2.48}, "neighbours": {"V": "8 Mn at 2.47 Å, 2 V at 3.11 Å and 4 Mo at 3.15 Å", "Mo": "3 B (1 at 2.48 and 2 at 2.55 Å), 10 Mn (2 at 2.61, 4 at 2.72 and 4 at 2.75 Å), 2 Mo at 3.11 Å and 2 V at 3.15 Å", "Mn1": "4 B at 2.13 Å, 4 Mn at 2.50 Å and 4 Mo at 2.61 Å", "Mn2": "2 B at 2.15 Å (93° apart), 2 V at 2.47 Å, 4 Mn (1 at 2.50, 1 at 2.63 and 2 at 2.71 Å) and 4 Mo (2 at 2.72 and 2 at 2.75 Å)", "B": "6 Mn (2 at 2.13 and 4 at 2.15 Å) and 3 Mo (1 at 2.48 and 2 at 2.55 Å)"}, "lowest_mixture_of_other_formulas": [{"formula": "VMo2B2", "space_group": "P4/mbm", "share_of_atoms": 0.5, "formation_energy_eV_per_atom": -0.619, "structure_is_by_analogy": true}, {"formula": "Mn", "share_of_atoms": 0.5}], "energy_above_that_mixture_meV_per_atom": 158}, "structure": {"cell": {"a": 8.527, "c": 3.108}, "sites": [["V", "2a", 0, 0, 0], ["Mo", "4g", 0.1742, 0.6742, 0], ["Mn", "2c", 0, 0.5, 0.5], ["Mn", "8j", 0.0673, 0.2144, 0.5], ["B", "4g", 0.3797, 0.8797, 0]], "relaxed_in": "r²SCAN", "before_relaxation": {"source": "a calculated one from the Alexandria database", "space_group": "P4/mbm", "cell": {"a": 8.656, "c": 2.904}, "sites": [["V", "2a", 0, 0, 0], ["Mo", "4g", 0.1766, 0.6766, 0], ["Mn", "2c", 0, 0.5, 0.5], ["Mn", "8j", 0.0673, 0.214, 0.5], ["B", "4g", 0.3775, 0.8775, 0]]}}, "notes_on_the_results": {"notes": ["The formation energy is relative to bcc V, bcc Mo, antiferromagnetic δ-Mn (lower in r²SCAN than its usual form) and α-rhombohedral B."]}, "run_times": {"relaxation_and_ground_state": ["The learned potential PET-OMat, first guess at the structure, which DFT may not use (20 atoms): 14 s on 4 vCPUs (AMD EPYC).", "r²SCAN single point (20 atoms, 40 k-points, spin-polarised): 2.2 min on 4 vCPUs (Intel Xeon).", "r²SCAN single point, 8 runs (spin-polarised, light settings): from 30 s (20 atoms, 162 k-points) to 3.6 min (40 atoms, 128 k-points) on 16 vCPUs (Intel Xeon), summing to 15 min.", "r²SCAN single point, 3 runs (20 atoms, 224 k-points, spin-polarised, light settings): 5.9 to 11 min each on 32 vCPUs (Intel Xeon), summing to 25 min.", "r²SCAN relaxation, 4 runs (spin-polarised): from 43 s (20 atoms, 144 k-points, 9 steps) to 2.6 min (40 atoms, 90 k-points, 6 steps) on 16 vCPUs (Intel Xeon), summing to 4.9 min.", "r²SCAN single point (20 atoms, 224 k-points, light settings): 30 s on 4 vCPUs (Intel Xeon).", "r²SCAN single point, 68 runs (spin-polarised): from 10 s (20 atoms, 162 k-points, light settings) to 2.8 min (40 atoms, 128 k-points, light settings) on 16 vCPUs, summing to 49 min.", "r²SCAN single point with band energies (20 atoms, 352 k-points, bands at 125 k-points, spin-polarised): 40 s on 16 vCPUs (Intel Xeon).", "Together these used 32 vCPU-hours."]}}